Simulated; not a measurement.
{"defect": "N in place of O", "place": "2.7 Å into the amorphous InGaZnO₄ from interface 2, amorphous InGaZnO₄ over amorphous Al₂O₃", "stack": "amorphous Al₂O₃ on amorphous InGaZnO₄", "series": ["N on the O site in a stack of amorphous Al₂O₃ on amorphous InGaZnO₄, by its depth at interface 2, amorphous InGaZnO₄ over amorphous Al₂O₃"], "model": "The clean cell has 270 atoms and is 11.0 × 11.0 Å in the plane. It repeats 14 Å of amorphous InGaZnO₄ and 11 Å of amorphous Al₂O₃, with no vacuum. The periodic stack has 14 Å of amorphous InGaZnO₄ and 11 Å of amorphous Al₂O₃, with two abrupt interfaces and no hydrogen. Both glasses were melted and quenched together, with walls to keep their cations from mixing, on the learned potential NEP89, and then annealed on the learned potential PET-MAD, while a restraint kept the layers from polarising along the normal. This one was chosen from 8 that r²SCAN relaxed, by their energies, gaps, built-in fields and odd coordinations. r²SCAN aged it by keeping whichever of 630 local disturbances lowered it, and relaxed its atoms and its period at a fixed area. The disorder of so small a cell leaves a built-in field of about 0.4 V/nm in the amorphous InGaZnO₄, in r²SCAN. It is one model of many possible local structures.", "method": "Plane-wave PAW DFT in our DFT code, with waves that fade out about a cutoff of 510 eV and end at 561, the one k-point (¼, ¼, ¼) and 0.01 eV of Gaussian smearing. The meta-GGA r²SCAN and the screened hybrid HSE06 each relaxed all the atoms, at a fixed lattice. The learned potential PET-MAD, which knows no charge, relaxed 46 starts near this site and proposed 10 forms. Rough neutral single points, and then the relaxed states' orbitals, suggested which charges could be stable with the Fermi level between about -0.1 and 2.9 eV on HSE06's scale below. No charge past ±4 was tried, nor past ±2 in a cell that differs from the clean one only by an O atom or an added H. This case is an exception, as its search went on to +5. r²SCAN relaxed the likeliest forms, and some that were built by rule, with the charge +5, +4, +3, +2, +1, 0 or −1. In each charge that it held, it also relaxed any new form among the lowest two that another learned potential found from those forms and 32 or more distortions. That search had two rounds, whose starts and forms are counted together, repeats included. The second had more and other distortions, and handed up to twice as many forms to r²SCAN. In the end, in the model of the images, one Gaussian and its dipole were replaced, unless that gave a lower energy, by three Gaussian charges of either sign, at the defect's centre and 4 Å above and below it, which add up to its own and are fitted to the far atoms' potential. The forms were then ranked again. HSE06 relaxed the lowest of them and further starts, with the charge +5, +4, +3, +2, +1, 0 or −1. Each charge's lowest state was then solved again, in every functional, with a free spin and a search for lower electronic states. A charge counts only if it stays at the defect. Its periodic images are removed by this study's own solution of Komsa and Pasquarello's model, with a Gaussian charge and a fitted dipole between layers of calculated permittivity, lined up at the far atoms. As a check, HSE06 relaxed each state again in a cell of twice the area, without that search. A layer's band edges are calculated apart, in the same functional on a k-mesh, and lined up by the potential at its inner atoms. They are the bulk material's, and lack a thin layer's confinement, though a monolayer's are those of the lone sheet. A crystal's have r²SCAN's shift from spin–orbit coupling, which nothing else has, and a glass's lie in the tails of its bands. No energy has vibrations or temperature.", "known_errors": "Against 10 measured levels of dangling bonds at Si and SiC under SiO₂, HSE06 was 0.58 eV off on average (28% of the gap). That failed our check, as it did no better between like cases than predicting no change. On Si its +1/0 levels were on average 0.31 eV too low (28%), and its 0/−1 levels 0.13 eV too high (12%). On SiC those of a C adatom over a second-layer C, which may not be the measured centre, were 2.01 eV too high (62%). Against 46 measured levels of main-group defects in bulk crystals, placed in the middle of such stacks' channels, HSE06 gave a value for 43, and was 0.13 eV off on average (7% of the gap). That missed our marks, but beat predicting no change between like cases. Against 24 measured levels of transition metals placed likewise, HSE06 was 0.18 eV off on average (13% of the gap). That passed our check. Against 9 measured levels in insulators, which are less surely assigned, HSE06 gave a value for 7, and was 0.54 eV off on average (8% of the insulator's calculated gap), mostly too low. That missed our marks, but beat predicting no change between like cases. Against 36 measured valence offsets at insulators, HSE06 was 0.73 eV off on average (36% of their size), mostly too low. That missed our marks, but beat predicting no change between like cases. HSE06's isotropic hyperfine couplings were a median of 22% from 9 measured ones. That missed our marks, but beat predicting no change between like cases. This stack's HSE06 barrier for holes from amorphous InGaZnO₄ into amorphous Al₂O₃, as a mean over its interfaces, is 1.21 eV (127%) under one laboratory's measurement, and has the opposite sign, so which side's band edge is the higher is probably wrong here. A 4×4 k-mesh moved r²SCAN's formation energies of seven defects by up to 0.03 eV (about 1%) in a stack on Si that is 12 Å wide, and a Si vacancy's by 0.18 eV (about 5%) in one of 11 Å. The search for forms had one round unless the method says two, and it can miss a lower one, above all in a glass. After one round, a harder search put some charge over 0.1 eV lower in r²SCAN in 18 of 70 random defects, by 0.55 eV on average (19% of those formation energies) and up to 1.3. After two, a third round did so in 8 of 50 others, by 0.47 eV on average (23% of those formation energies) and up to 1.0. A state with fewer than two unpaired electrons had our DFT code's light search for lower electronic states, and its standard one lowered none of 180 such states. In 139 defects, VASP's r²SCAN levels on the same structures differed by 0.02 eV on average (0.8% of the first layer's HSE06 gap).", "notes": ["In HSE06 these atoms have left their sites in the clean stack, by up to 2.6 Å: in charge +5, +4 and +3, In24, Zn45, Zn48, O93 and O128; in charge +2, Zn45, Zn48, O93 and O128; in charge +1, O93 and O128; in charge −1, O93. The energies and levels of such a charge include that rearrangement.", "In charge +3 the atoms ended in different forms in HSE06 and r²SCAN, so part of their difference is one of structure.", "In HSE06's charge +5, +4, +3, +2 and +1 the stack has rebonded well beyond the defect, and an atom over 5 Å away has moved by over 1 Å. Its energy and levels include that rearrangement.", "A cell of twice the area moves HSE06's energy of charge +2 by +0.26 eV, so the values aren't converged to better than that.", "In HSE06's charge +5, +4 and +3 the atoms that have moved or rebonded reach nearly or right across the cell, so that form may need its own periodic images. ", "In HSE06 the far atoms' potential fits the model of charge +5, +4 and +3 poorly, so its correction is less sure.", "A level within about 1 eV of an edge of amorphous InGaZnO₄ may be that of a carrier which the glass traps by itself, beside the defect.", "In HSE06 the valence band of amorphous Al₂O₃ reaches into the gap of amorphous InGaZnO₄, to 0.10 eV, so a level or a Fermi level under that lies in that band.", "At a level outside the gap of amorphous InGaZnO₄, one of the two charges would in time give its carrier to those bands. It stays at the defect here, since this thin cell's gap is wider or its own atoms hold it.", "In r²SCAN charge +3 has another spin than in HSE06."], "conventions": "Edges, levels and orbitals count from each functional's own valence edge of amorphous InGaZnO₄, where that layer comes nearest to the defect. A formation energy has the Fermi level there, and exchanges atoms with N₂ molecules and O₂ molecules. Atoms keep their numbers in the clean stack. The near atoms' places count from the defect's centre, with z across the layers. Each is at its periodic image nearest that, so a bond may cross the cell's edge. An IAO charge is an atom's charge in our DFT code's intrinsic atomic orbitals. A distortion includes any shift of whole layers against each other, which so small a cell can exaggerate.", "the_site_in_the_clean_stack_in_HSE06": {"atoms": [{"atom": "O76", "bonds_angstrom": ["Ga 1.852", "In 2.145", "Zn 2.158", "In 2.348"], "bond_angles_degrees": [86.8, 95.3, 105.4, 112.0, 115.4, 130.0], "iao_charge": -0.89}]}, "band_edges_eV": {"HSE06": {"amorphous InGaZnO₄": {"valence": 0.0, "conduction": 2.62}, "amorphous Al₂O₃": {"valence": 0.1, "conduction": 5.54}}, "HISS": {"amorphous InGaZnO₄": {"valence": 0.0, "conduction": 3.55}, "amorphous Al₂O₃": {"valence": 0.04, "conduction": 6.54}}, "TASK": {"amorphous InGaZnO₄": {"valence": 0.0, "conduction": 2.47}, "amorphous Al₂O₃": {"valence": 0.0, "conduction": 6.11}}, "r²SCAN": {"amorphous InGaZnO₄": {"valence": 0.0, "conduction": 1.51}, "amorphous Al₂O₃": {"valence": 0.07, "conduction": 4.45}}}, "lowest held charges as the Fermi level rises through the gap of amorphous InGaZnO₄": {"HSE06": ["+5", "+4", "+2", "+1", "−1"], "HISS": ["+5", "+4", "+2", "+1", "−1"], "TASK": ["+5", "+4", "+2", "−1"], "r²SCAN": ["+4", "+2", "−1"]}, "charge_transition_levels": [{"charges": "+5/+4", "eV": {"HSE06": 0.84, "HISS": 1.14, "TASK": 0.16, "r²SCAN": -0.05}, "against amorphous InGaZnO₄": {"in the gap": ["HSE06", "HISS", "TASK"], "under the valence edge": ["r²SCAN"]}, "in_HSE06": {"both_charges_can_be_the_lowest": true, "mass_weighted_distortion_angstrom_root_u": 7.0, "note": "The two charges differ in their bonds, so the distortion and any relaxation energy include that rebonding, which may have a barrier.", "from the edges of amorphous InGaZnO₄, eV": {"over_valence": 0.84, "under_conduction": 1.79}, "from the edges of amorphous Al₂O₃, eV": {"over_valence": 0.73, "under_conduction": 4.7}, "at the fixed atoms of charge +5": {"vertical_level_eV": 2.52, "relaxation_energy_eV": 1.68}}}, {"charges": "+4/+3", "eV": {"HSE06": 2.12, "HISS": 2.67, "TASK": 1.16, "r²SCAN": 1.09}, "against amorphous InGaZnO₄": {"in the gap": ["HSE06", "HISS", "TASK", "r²SCAN"]}, "in_HSE06": {"both_charges_can_be_the_lowest": false, "mass_weighted_distortion_angstrom_root_u": 10.5, "note": "The two charges differ in their bonds, so the distortion and any relaxation energy include that rebonding, which may have a barrier.", "from the edges of amorphous InGaZnO₄, eV": {"over_valence": 2.12, "under_conduction": 0.5}, "from the edges of amorphous Al₂O₃, eV": {"over_valence": 2.02, "under_conduction": 3.42}, "at the fixed atoms of charge +3": {"vertical_level_eV": 0.73, "relaxation_energy_eV": 1.39}}}, {"charges": "+4/+2", "eV": {"HSE06": 1.75, "HISS": 2.26, "TASK": 0.55, "r²SCAN": 0.79}, "against amorphous InGaZnO₄": {"in the gap": ["HSE06", "HISS", "TASK", "r²SCAN"]}, "in_HSE06": {"both_charges_can_be_the_lowest": true, "mass_weighted_distortion_angstrom_root_u": 24.1, "note": "The two charges differ in their bonds, so the distortion and any relaxation energy include that rebonding, which may have a barrier.", "from the edges of amorphous InGaZnO₄, eV": {"over_valence": 1.75, "under_conduction": 0.87}, "from the edges of amorphous Al₂O₃, eV": {"over_valence": 1.65, "under_conduction": 3.79}}}, {"charges": "+3/+2", "eV": {"HSE06": 1.38, "HISS": 1.86, "TASK": -0.06, "r²SCAN": 0.49}, "against amorphous InGaZnO₄": {"in the gap": ["HSE06", "HISS", "r²SCAN"], "under the valence edge": ["TASK"]}, "in_HSE06": {"both_charges_can_be_the_lowest": false, "mass_weighted_distortion_angstrom_root_u": 19.8, "note": "The two charges differ in their bonds, so the distortion and any relaxation energy include that rebonding, which may have a barrier.", "from the edges of amorphous InGaZnO₄, eV": {"over_valence": 1.38, "under_conduction": 1.25}, "from the edges of amorphous Al₂O₃, eV": {"over_valence": 1.27, "under_conduction": 4.16}, "at the fixed atoms of charge +2": {"vertical_level_eV": -0.05, "relaxation_energy_eV": 1.42}}}, {"charges": "+2/+1", "eV": {"HSE06": 1.97, "HISS": 2.44, "TASK": 1.44, "r²SCAN": 1.13}, "against amorphous InGaZnO₄": {"in the gap": ["HSE06", "HISS", "TASK", "r²SCAN"]}, "in_HSE06": {"both_charges_can_be_the_lowest": true, "mass_weighted_distortion_angstrom_root_u": 19.5, "note": "The two charges differ in their bonds, so the distortion and any relaxation energy include that rebonding, which may have a barrier.", "from the edges of amorphous InGaZnO₄, eV": {"over_valence": 1.97, "under_conduction": 0.65}, "from the edges of amorphous Al₂O₃, eV": {"over_valence": 1.87, "under_conduction": 3.57}, "at the fixed atoms of charge +1": {"vertical_level_eV": 0.47, "relaxation_energy_eV": 1.5}, "eV in a cell of twice the area": 1.67}}, {"charges": "+2/−1", "eV": {"HSE06": 1.98, "HISS": 2.55, "TASK": 1.05, "r²SCAN": 1.05}, "against amorphous InGaZnO₄": {"in the gap": ["HSE06", "HISS", "TASK", "r²SCAN"]}}, {"charges": "+1/0", "eV": {"HSE06": 2.69, "HISS": 3.33, "TASK": 1.11, "r²SCAN": 1.45}, "against amorphous InGaZnO₄": {"over the conduction edge": ["HSE06"], "in the gap": ["HISS", "TASK", "r²SCAN"]}, "in_HSE06": {"both_charges_can_be_the_lowest": false, "mass_weighted_distortion_angstrom_root_u": 21.7, "note": "The two charges differ in their bonds, so the distortion and any relaxation energy include that rebonding, which may have a barrier.", "from the edges of amorphous InGaZnO₄, eV": {"over_valence": 2.69, "under_conduction": -0.06}, "from the edges of amorphous Al₂O₃, eV": {"over_valence": 2.58, "under_conduction": 2.85}, "eV in a cell of twice the area": 2.72}}, {"charges": "+1/−1", "eV": {"HSE06": 1.99, "HISS": 2.61, "TASK": 0.86, "r²SCAN": 1.0}, "against amorphous InGaZnO₄": {"in the gap": ["HSE06", "HISS", "TASK", "r²SCAN"]}, "in_HSE06": {"both_charges_can_be_the_lowest": true, "mass_weighted_distortion_angstrom_root_u": 23.7, "note": "The two charges differ in their bonds, so the distortion and any relaxation energy include that rebonding, which may have a barrier.", "from the edges of amorphous InGaZnO₄, eV": {"over_valence": 1.99, "under_conduction": 0.63}, "from the edges of amorphous Al₂O₃, eV": {"over_valence": 1.89, "under_conduction": 3.55}, "eV in a cell of twice the area": 2.01}}, {"charges": "0/−1", "eV": {"HSE06": 1.29, "HISS": 1.89, "TASK": 0.61, "r²SCAN": 0.56}, "against amorphous InGaZnO₄": {"in the gap": ["HSE06", "HISS", "TASK", "r²SCAN"]}, "in_HSE06": {"both_charges_can_be_the_lowest": false, "mass_weighted_distortion_angstrom_root_u": 9.5, "note": "The two charges differ in their bonds, so the distortion and any relaxation energy include that rebonding, which may have a barrier.", "from the edges of amorphous InGaZnO₄, eV": {"over_valence": 1.29, "under_conduction": 1.33}, "from the edges of amorphous Al₂O₃, eV": {"over_valence": 1.19, "under_conduction": 4.25}, "at the fixed atoms of charge 0": {"vertical_level_eV": 2.73, "relaxation_energy_eV": 1.43}, "at the fixed atoms of charge −1": {"vertical_level_eV": 0.25, "relaxation_energy_eV": 1.04}, "eV in a cell of twice the area": 1.3}}], "U = E(q+1) + E(q−1) − 2E(q), in eV, by q": {"+4": {"HSE06": 1.29, "HISS": 1.53, "TASK": 1.0, "r²SCAN": 1.14}, "+3": {"HSE06": -0.75, "HISS": -0.81, "TASK": -1.22, "r²SCAN": -0.6}, "+2": {"HSE06": 0.59, "HISS": 0.58, "TASK": 1.5, "r²SCAN": 0.64}, "+1": {"HSE06": 0.72, "HISS": 0.9, "TASK": -0.33, "r²SCAN": 0.32}, "0": {"HSE06": -1.4, "HISS": -1.45, "TASK": -0.5, "r²SCAN": -0.89}}, "charge_states": [{"charge": "+5", "formation_energy_eV": {"HSE06": -4.34, "HISS": -6.69}, "in_HSE06": {"net_spin_moment_mu_B": 0, "atoms": [{"atom": "N271", "bonds_angstrom": {"O67": 1.22, "O93": 1.234, "Ga20": 2.105}, "bond_angles_degrees": [117.4, 119.7, 122.9], "iao_charge": 0.39}, {"atom": "Ga9", "bonds_angstrom": {"O128": 1.802, "O97": 1.827, "O92": 1.864, "O89": 1.886}, "bond_angles_degrees": [93.7, 96.7, 107.2, 110.1, 115.3, 130.7], "iao_charge": 1.13, "iao_charge_in_the_clean_stack": 1.07}, {"atom": "O93", "bonds_angstrom": {"N271": 1.234, "In26": 2.302}, "bond_angles_degrees": [120.4], "iao_charge": -0.32, "iao_charge_in_the_clean_stack": -0.95}, {"atom": "Ga17", "bonds_angstrom": {"O95": 1.81, "O64": 1.85, "O243": 1.887, "O238": 1.911}, "bond_angles_degrees": [88.1, 95.6, 103.2, 110.6, 116.8, 133.7], "iao_charge": 1.06, "iao_charge_in_the_clean_stack": 1.06}, {"atom": "O131", "bonds_angstrom": {"Ga19": 1.806, "Zn45": 1.96, "Zn48": 2.008}, "bond_angles_degrees": [88.1, 106.6, 116.9], "iao_charge": -1.08, "iao_charge_in_the_clean_stack": -0.95}, {"atom": "In21", "bonds_angstrom": {"O110": 2.048, "O203": 2.113, "O237": 2.12, "O265": 2.128, "O72": 2.144}, "iao_charge": 1.22, "iao_charge_in_the_clean_stack": 1.21}, {"atom": "O67", "bonds_angstrom": {"N271": 1.22, "In34": 2.387}, "bond_angles_degrees": [117.4], "iao_charge": -0.28, "iao_charge_in_the_clean_stack": -0.89}, {"atom": "In22", "bonds_angstrom": {"O203": 2.098, "O231": 2.122, "O64": 2.134, "O77": 2.135, "O65": 2.26}, "iao_charge": 1.23, "iao_charge_in_the_clean_stack": 1.23}], "new_bonds_angstrom": {"Ga6–O246": 2.14, "Ga20–N271": 2.11, "In21–O72": 2.14, "In24–O110": 2.23, "In24–O231": 2.37, "In33–O195": 2.23, "In34–O135": 2.12, "In39–O117": 2.26, "Zn45–O64": 2.13, "Zn45–O242": 1.98, "Zn45–O243": 2.11, "Zn48–O128": 1.96, "Zn48–O131": 2.01, "Zn53–O74": 2.18, "Zn56–O90": 2.25, "Zn57–O247": 2.22, "Zn58–O195": 2.18, "O67–N271": 1.22, "O73–Al181": 2.04, "O93–N271": 1.23, "Al162–O239": 2.15, "Al170–O222": 1.95, "Al187–O249": 1.83}, "broken_bonds_angstrom": {"Ga9–O93": 4.26, "Ga17–O131": 3.47, "In21–O67": 3.09, "In22–O131": 2.85, "In24–O248": 4.02, "In25–O117": 2.56, "In30–O242": 3.36, "In33–O67": 3.1, "In34–O195": 3.14, "In39–O72": 2.97, "Zn41–O90": 3.59, "Zn45–O100": 2.59, "Zn45–O128": 4.39, "Zn46–O92": 2.99, "Zn48–O93": 3.03, "Zn50–O243": 2.91, "Zn57–O232": 2.43, "Zn58–O238": 2.46, "Zn60–O263": 3.23, "O97–Al187": 2.81, "Al159–O249": 2.34, "Al165–O222": 2.96}, "largest_move_of_a_host_atom_angstrom": {"within 5 Å": 2.07, "beyond": 1.8}, "localised_orbitals": [{"eV": 1.87, "spin": "both", "filling": 0.0, "share_on_the_near_atoms": 0.95, "largest_shares": {"N271": 0.44, "O67": 0.22, "O93": 0.21}}], "included_correction_for_periodic_images_eV": 2.21, "near_atoms_angstrom": {"O93": [-0.14, -0.63, -0.36], "N271": [-0.05, -0.19, 0.79], "O67": [-1.07, -0.17, 1.46], "Ga20": [1.75, 0.56, 1.58], "In26": [1.72, -1.37, -1.48], "O77": [-0.39, 2.67, -0.1], "In28": [0.01, 2.07, -2.12], "O214": [0.84, 0.23, -2.93], "O87": [2.82, -0.77, 1.02], "In34": [-3.16, -0.32, 0.32], "O63": [2.21, 2.22, 0.89], "O80": [3.01, 0.23, -1.53], "O114": [-1.96, 1.68, -2.4], "Zn48": [-1.25, -3.38, 0.28], "O128": [-0.29, -3.32, -1.42], "O265": [1.45, 0.59, 3.32], "O247": [-0.44, -3.17, 2.02], "In22": [-1.87, 2.98, 1.42], "O231": [-3.24, 1.36, 1.58], "Zn49": [3.19, 2.08, -0.79], "O121": [-3.09, -2.4, 0.19], "O203": [-0.61, 2.48, 3.02], "In21": [-0.42, 0.82, 4.31], "O237": [-0.13, -1.25, 4.64], "O65": [-3.45, 3.57, -0.08], "Ga9": [-1.21, -3.92, -2.86], "O89": [-2.82, -3.01, -3.21], "O110": [-2.34, 1.11, 4.95], "O131": [-1.69, -5.32, 0.52], "O97": [-0.17, -3.78, -4.36], "Zn45": [-1.4, -5.09, 2.44], "O64": [-2.68, 4.28, 2.9], "O243": [-3.1, -3.98, 3.01], "O72": [0.86, 1.29, 5.97], "Ga19": [-3.4, 5.47, -0.03], "O92": [-1.92, 5.41, -3.23], "O238": [-4.69, -5.08, 1.22], "Ga17": [-4.13, 5.43, 2.98], "O95": [5.33, 5.44, 3.92]}}}, {"charge": "+4", "formation_energy_eV": {"HSE06": -3.51, "HISS": -5.55, "r²SCAN": 0.41}, "in_HSE06": {"net_spin_moment_mu_B": 1, "atoms": [{"atom": "N271", "bonds_angstrom": {"O67": 1.287, "O93": 1.338, "Ga20": 1.956}, "bond_angles_degrees": [114.8, 118.2, 125.8], "iao_charge": 0.15}, {"atom": "O67", "bonds_angstrom": {"N271": 1.287, "In34": 2.21}, "bond_angles_degrees": [122.0], "iao_charge": -0.4, "iao_charge_in_the_clean_stack": -0.89}, {"atom": "Ga9", "bonds_angstrom": {"O128": 1.809, "O97": 1.831, "O92": 1.869, "O89": 1.885}, "bond_angles_degrees": [93.9, 96.0, 106.5, 109.8, 115.4, 131.8], "iao_charge": 1.12, "iao_charge_in_the_clean_stack": 1.07}, {"atom": "O93", "bonds_angstrom": {"N271": 1.338, "In26": 2.234, "In28": 2.323}, "bond_angles_degrees": [100.1, 115.5, 117.4], "iao_charge": -0.47, "iao_charge_in_the_clean_stack": -0.95}, {"atom": "Ga17", "bonds_angstrom": {"O95": 1.809, "O64": 1.845, "O243": 1.877, "O238": 1.898}, "bond_angles_degrees": [89.5, 95.9, 103.1, 111.9, 116.6, 132.0], "iao_charge": 1.06, "iao_charge_in_the_clean_stack": 1.06}, {"atom": "O131", "bonds_angstrom": {"Ga19": 1.804, "Zn45": 1.967, "Zn48": 2.009}, "bond_angles_degrees": [88.1, 107.2, 118.0], "iao_charge": -1.08, "iao_charge_in_the_clean_stack": -0.95}, {"atom": "In21", "bonds_angstrom": {"O110": 2.054, "O203": 2.096, "O237": 2.111, "O265": 2.134, "O72": 2.151}, "iao_charge": 1.22, "iao_charge_in_the_clean_stack": 1.21}, {"atom": "In22", "bonds_angstrom": {"O77": 2.094, "O231": 2.098, "O203": 2.1, "O64": 2.126, "O65": 2.288}, "iao_charge": 1.23, "iao_charge_in_the_clean_stack": 1.23}], "new_bonds_angstrom": {"Ga1–O265": 2.29, "Ga6–O246": 2.18, "Ga20–N271": 1.96, "In21–O72": 2.15, "In24–O110": 2.25, "In24–O231": 2.31, "In28–O93": 2.32, "In33–O195": 2.22, "In34–O135": 2.13, "In39–O117": 2.31, "Zn45–O64": 2.13, "Zn45–O242": 1.99, "Zn45–O243": 2.13, "Zn48–O128": 1.97, "Zn48–O131": 2.01, "Zn56–O90": 2.28, "Zn57–O247": 2.19, "Zn58–O195": 2.2, "O67–N271": 1.29, "O73–Al181": 2.07, "O93–N271": 1.34, "Al162–O239": 2.15, "Al170–O222": 1.99, "Al187–O249": 1.85}, "broken_bonds_angstrom": {"Ga9–O93": 4.46, "Ga17–O131": 3.44, "In21–O67": 3.21, "In22–O131": 2.9, "In24–O248": 4.02, "In30–O242": 3.29, "In33–O67": 2.99, "In34–O195": 3.2, "In39–O72": 2.98, "Zn41–O90": 3.58, "Zn45–O100": 2.58, "Zn45–O128": 4.4, "Zn46–O92": 2.87, "Zn48–O93": 3.39, "Zn50–O243": 2.89, "Zn57–O232": 2.41, "Zn58–O238": 2.49, "Zn60–O263": 3.14, "O97–Al187": 2.76, "Al159–O249": 2.32, "Al165–O222": 2.9}, "largest_move_of_a_host_atom_angstrom": {"within 5 Å": 2.28, "beyond": 1.79}, "hirshfeld_spins": {"N271": 0.52, "O67": 0.26, "O93": 0.12}, "hyperfine_couplings_MHz": [{"atom": "O67", "isotope": "O-17", "isotropic": -29.8, "principal_values": [-123.1, 14.5, 19.1]}, {"atom": "In28", "isotope": "In-115", "isotropic": 104.6, "principal_values": [97.2, 97.7, 119.0]}, {"atom": "N271", "isotope": "N-14", "isotropic": 43.9, "principal_values": [6.9, 7.5, 117.2]}, {"atom": "In26", "isotope": "In-115", "isotropic": 95.7, "principal_values": [92.0, 92.3, 102.9]}], "localised_orbitals": [{"eV": -0.05, "spin": "up", "filling": 1.0, "share_on_the_near_atoms": 0.94, "largest_shares": {"N271": 0.42, "O67": 0.27, "O93": 0.16}}, {"eV": 3.22, "spin": "down", "filling": 0.0, "share_on_the_near_atoms": 0.77, "largest_shares": {"N271": 0.36, "O67": 0.16, "O93": 0.07}}], "included_correction_for_periodic_images_eV": 1.38, "near_atoms_angstrom": {"O93": [-0.07, -0.27, -0.55], "N271": [-0.01, -0.15, 0.78], "O67": [-1.13, -0.27, 1.39], "Ga20": [1.65, 0.52, 1.57], "In28": [0.0, 1.68, -1.8], "In26": [1.61, -1.4, -1.49], "O77": [-0.45, 2.74, -0.03], "In34": [-3.06, -0.28, 0.3], "O214": [0.86, 0.15, -3.01], "O87": [2.85, -0.75, 1.07], "O63": [2.16, 2.21, 0.9], "O80": [2.96, 0.2, -1.52], "O114": [-1.95, 1.67, -2.39], "Zn48": [-1.24, -3.34, 0.29], "O128": [-0.28, -3.3, -1.42], "O265": [1.47, 0.63, 3.34], "Zn49": [3.13, 2.06, -0.79], "In22": [-1.9, 2.98, 1.47], "O247": [-0.41, -3.22, 2.03], "O121": [-3.08, -2.39, 0.2], "O231": [-3.28, 1.41, 1.63], "O203": [-0.65, 2.51, 3.09], "In21": [-0.42, 0.83, 4.32], "O237": [-0.12, -1.24, 4.63], "O65": [-3.46, 3.59, -0.08], "Ga9": [-1.21, -3.93, -2.84], "O89": [-2.82, -3.02, -3.22], "O131": [-1.69, -5.29, 0.52], "O110": [-2.34, 1.12, 4.97], "O97": [-0.18, -3.81, -4.36], "Zn45": [-1.37, -5.07, 2.45], "O243": [-3.09, -3.95, 3.0], "O64": [-2.67, 4.32, 2.92], "O72": [0.86, 1.31, 5.97], "Ga19": [-3.39, 5.49, -0.03], "O92": [-1.92, 5.39, -3.22], "O238": [-4.7, -5.07, 1.21], "Ga17": [-4.11, 5.48, 2.96], "O95": [5.36, 5.48, 3.92]}}, "higher_forms_without_the_electronic_search": {"r²SCAN": [{"eV_higher": 0.05, "net_spin_moment_mu_B": 1, "new_bonds_angstrom": {"Ga1–O265": 2.23, "Ga6–O246": 2.18, "Ga20–N271": 1.96, "In21–O72": 2.16, "In24–O110": 2.25, "In24–O231": 2.31, "In28–O93": 2.35, "In33–O195": 2.23, "In34–O135": 2.14, "In39–O117": 2.3, "Zn45–O64": 2.13, "Zn45–O242": 1.99, "Zn45–O243": 2.14, "Zn48–O128": 1.97, "Zn48–O131": 2.02, "Zn56–O90": 2.28, "Zn57–O247": 2.18, "Zn58–O195": 2.2, "O67–N271": 1.3, "O73–Al181": 2.09, "O93–N271": 1.35, "Al162–O239": 2.15, "Al170–O222": 1.99, "Al187–O249": 1.85}, "broken_bonds_angstrom": {"Ga9–O93": 4.47, "Ga17–O131": 3.46, "In21–O67": 3.11, "In22–O131": 2.87, "In24–O248": 3.98, "In30–O242": 3.29, "In32–O135": 2.51, "In33–O67": 2.9, "In34–O195": 3.17, "In39–O72": 2.98, "Zn41–O90": 3.54, "Zn45–O100": 2.55, "Zn45–O128": 4.4, "Zn46–O92": 2.84, "Zn48–O93": 3.36, "Zn50–O243": 2.91, "Zn57–O232": 2.38, "Zn58–O238": 2.45, "Zn60–O263": 3.1, "O97–Al187": 2.78, "Al159–O249": 2.35, "Al165–O222": 2.91}}]}}, {"charge": "+3", "formation_energy_eV": {"HSE06": -1.38, "HISS": -2.88, "r²SCAN": 1.5}, "in_HSE06": {"net_spin_moment_mu_B": 0, "atoms": [{"atom": "N271", "bonds_angstrom": {"O67": 1.41, "O93": 1.427, "Ga20": 1.907}, "bond_angles_degrees": [109.8, 110.9, 116.6], "iao_charge": -0.15}, {"atom": "Ga9", "bonds_angstrom": {"O128": 1.808, "O97": 1.832, "O92": 1.869, "O89": 1.881}, "bond_angles_degrees": [94.8, 96.0, 105.7, 109.3, 115.6, 131.7], "iao_charge": 1.12, "iao_charge_in_the_clean_stack": 1.07}, {"atom": "O93", "bonds_angstrom": {"N271": 1.427, "In26": 2.183, "In28": 2.219}, "bond_angles_degrees": [100.5, 104.1, 129.5], "iao_charge": -0.51, "iao_charge_in_the_clean_stack": -0.95}, {"atom": "Ga17", "bonds_angstrom": {"O95": 1.804, "O64": 1.84, "O243": 1.859, "O238": 1.89}, "bond_angles_degrees": [90.2, 97.7, 102.9, 114.4, 116.6, 128.7], "iao_charge": 1.05, "iao_charge_in_the_clean_stack": 1.06}, {"atom": "O131", "bonds_angstrom": {"Ga19": 1.805, "Zn45": 1.998, "Zn48": 2.034}, "bond_angles_degrees": [86.8, 106.4, 120.3], "iao_charge": -1.07, "iao_charge_in_the_clean_stack": -0.95}, {"atom": "In21", "bonds_angstrom": {"O110": 2.072, "O203": 2.074, "O237": 2.096, "O265": 2.152, "O72": 2.161}, "iao_charge": 1.21, "iao_charge_in_the_clean_stack": 1.21}, {"atom": "O67", "bonds_angstrom": {"N271": 1.41, "In34": 2.137}, "bond_angles_degrees": [119.0], "iao_charge": -0.51, "iao_charge_in_the_clean_stack": -0.89}, {"atom": "In22", "bonds_angstrom": {"O77": 2.084, "O231": 2.088, "O203": 2.099, "O64": 2.143, "O65": 2.306}, "iao_charge": 1.23, "iao_charge_in_the_clean_stack": 1.23}], "new_bonds_angstrom": {"Ga1–O265": 2.27, "Ga20–N271": 1.91, "In21–O72": 2.16, "In24–O110": 2.27, "In24–O231": 2.34, "In28–O93": 2.22, "In33–O195": 2.22, "In34–O135": 2.16, "In39–O117": 2.25, "Zn45–O64": 2.14, "Zn45–O242": 2.02, "Zn45–O243": 2.14, "Zn48–O128": 1.96, "Zn48–O131": 2.03, "Zn57–O247": 2.16, "O67–N271": 1.41, "O73–Al181": 2.12, "O93–N271": 1.43, "Al162–O239": 2.22, "Al170–O222": 2.04, "Al187–O249": 1.86}, "broken_bonds_angstrom": {"Ga9–O93": 4.44, "Ga17–O131": 3.36, "In21–O67": 3.17, "In22–O131": 2.81, "In24–O248": 3.91, "In25–O117": 2.55, "In30–O242": 3.14, "In32–O135": 2.54, "In33–O67": 2.5, "In34–O195": 3.11, "In39–O72": 2.96, "Zn41–O90": 2.98, "Zn45–O100": 2.62, "Zn45–O128": 4.42, "Zn46–O92": 2.81, "Zn48–O93": 3.35, "Zn50–O243": 2.79, "Zn57–O232": 2.31, "Zn58–O238": 2.44, "Zn60–O263": 3.04, "O97–Al187": 2.75, "Al159–O249": 2.3, "Al165–O222": 2.87}, "largest_move_of_a_host_atom_angstrom": {"within 5 Å": 2.25, "beyond": 1.5}, "localised_orbitals": [{"eV": 1.26, "spin": "both", "filling": 1.0, "share_on_the_near_atoms": 0.94, "largest_shares": {"N271": 0.47, "O67": 0.21, "O93": 0.13}}], "included_correction_for_periodic_images_eV": 0.64, "near_atoms_angstrom": {"O93": [-0.13, -0.31, -0.55], "N271": [0.05, -0.54, 0.85], "O67": [-1.19, -0.39, 1.51], "Ga20": [1.51, 0.47, 1.53], "In28": [-0.03, 1.59, -1.69], "In26": [1.51, -1.42, -1.48], "O77": [-0.5, 2.77, 0.0], "In34": [-2.98, -0.25, 0.35], "O214": [0.84, 0.13, -3.02], "O87": [2.87, -0.7, 1.1], "O63": [2.1, 2.19, 0.89], "O80": [2.92, 0.16, -1.51], "O114": [-1.95, 1.69, -2.41], "Zn48": [-1.22, -3.36, 0.29], "O128": [-0.27, -3.33, -1.43], "O265": [1.47, 0.72, 3.32], "Zn49": [3.07, 2.03, -0.78], "O121": [-3.06, -2.4, 0.17], "O247": [-0.37, -3.31, 2.02], "In22": [-1.93, 3.04, 1.49], "O231": [-3.3, 1.48, 1.68], "O203": [-0.68, 2.58, 3.12], "In21": [-0.43, 0.9, 4.31], "O237": [-0.15, -1.16, 4.57], "Ga9": [-1.22, -3.95, -2.84], "O65": [-3.5, 3.62, -0.09], "O89": [-2.81, -3.02, -3.22], "O131": [-1.72, -5.32, 0.56], "O110": [-2.36, 1.16, 5.01], "O243": [-3.1, -3.86, 2.89], "Zn45": [-1.35, -5.03, 2.5], "O97": [-0.2, -3.83, -4.36], "O64": [-2.71, 4.39, 2.97], "O72": [0.88, 1.36, 5.96], "Ga19": [-3.42, -5.49, -0.04], "O92": [-1.94, 5.37, -3.22], "O238": [-4.74, -5.04, 1.18], "Ga17": [-4.11, -5.42, 2.92], "O95": [5.39, -5.4, 3.91]}}, "higher_forms_without_the_electronic_search": {"HSE06": [{"eV_higher": 0.13, "net_spin_moment_mu_B": 2, "new_bonds_angstrom": {"Ga20–N271": 2.05, "In24–O110": 2.4, "In26–N271": 2.33, "In39–O117": 2.23, "Zn45–O64": 2.16, "Zn45–O242": 2.07, "Zn48–O128": 1.98, "Zn48–O131": 2.02, "Zn57–O247": 2.21, "O93–N271": 1.21, "Al170–O222": 2.05, "Al187–O249": 1.85}, "broken_bonds_angstrom": {"Ga9–O93": 4.61, "Ga17–O131": 3.29, "In22–O131": 2.82, "In24–O248": 3.35, "In25–O117": 2.6, "In26–O93": 3.13, "In30–O242": 2.98, "In39–O72": 3.08, "Zn45–O128": 4.32, "Zn46–O92": 2.98, "Zn48–O93": 3.4, "Zn60–O263": 2.67, "O97–Al187": 2.78, "Al165–O222": 2.95}}], "r²SCAN": [{"eV_higher": 0.11, "net_spin_moment_mu_B": 0, "new_bonds_angstrom": {"Ga1–O265": 2.22, "Ga20–N271": 1.92, "In21–O72": 2.18, "In24–O110": 2.27, "In24–O231": 2.35, "In28–O93": 2.24, "In33–O195": 2.26, "In34–O135": 2.18, "In39–O117": 2.24, "Zn45–O64": 2.14, "Zn45–O242": 2.02, "Zn45–O243": 2.17, "Zn48–O128": 1.97, "Zn48–O131": 2.04, "Zn57–O247": 2.14, "Zn58–O195": 2.27, "O67–N271": 1.43, "O73–Al181": 2.16, "O93–N271": 1.45, "Al162–O239": 2.21, "Al170–O222": 2.04, "Al187–O249": 1.86}, "broken_bonds_angstrom": {"Ga9–O93": 4.43, "Ga17–O131": 3.36, "In21–O67": 3.06, "In22–O131": 2.77, "In24–O248": 3.84, "In25–O117": 2.54, "In30–O242": 3.08, "In32–O135": 2.56, "In34–O195": 3.1, "In39–O72": 2.98, "Zn41–O90": 2.85, "Zn45–O100": 2.53, "Zn45–O128": 4.42, "Zn46–O92": 2.78, "Zn48–O93": 3.33, "Zn50–O243": 2.82, "Zn58–O238": 2.44, "Zn60–O263": 2.97, "O97–Al187": 2.77, "Al159–O249": 2.32, "Al165–O222": 2.88}}, {"eV_higher": 0.18, "net_spin_moment_mu_B": 2, "new_bonds_angstrom": {"Ga20–N271": 2.06, "In26–O87": 2.46, "In26–N271": 2.4, "Zn45–O242": 2.03, "Zn48–O128": 1.95, "O82–Al176": 2.11, "O93–N271": 1.22, "Al170–O222": 2.01, "Al187–O249": 1.85}, "broken_bonds_angstrom": {"Ga9–O93": 4.38, "Ga17–O131": 3.18, "In26–O93": 3.16, "In30–O242": 3.34, "Zn45–O128": 3.85, "Zn46–O92": 2.9, "Zn48–O93": 2.39, "O82–Al149": 2.69, "O97–Al187": 2.79, "Al159–O249": 2.31, "Al165–O222": 2.93}}, {"eV_higher": 0.31, "net_spin_moment_mu_B": 0, "new_bonds_angstrom": {"Ga20–N271": 2.05, "In26–O87": 2.49, "In26–N271": 2.27, "In28–O99": 2.45, "In39–O117": 2.21, "Zn45–O64": 2.24, "Zn45–O242": 2.04, "Zn48–O128": 1.98, "Zn48–O131": 2.03, "O93–N271": 1.19, "Al170–O222": 2.04, "Al187–O249": 1.85}, "broken_bonds_angstrom": {"Ga9–O93": 4.46, "Ga17–O131": 3.23, "In22–O131": 2.79, "In25–O117": 2.7, "In26–O93": 3.14, "In30–O242": 2.95, "In39–O72": 3.06, "Zn45–O128": 4.26, "Zn46–O92": 2.92, "Zn48–O93": 3.16, "O97–Al187": 2.81, "Al159–O249": 2.31, "Al165–O222": 2.95}}, {"eV_higher": 0.85, "net_spin_moment_mu_B": 0, "new_bonds_angstrom": {"Ga20–N271": 2.0, "In26–O87": 2.4, "In28–N271": 2.32, "Zn45–O242": 2.02, "Zn48–O128": 1.96, "O82–Al176": 2.12, "O93–N271": 1.22, "Al170–O222": 2.01, "Al187–O249": 1.85}, "broken_bonds_angstrom": {"Ga9–O93": 4.23, "Ga17–O131": 3.16, "In26–O93": 3.05, "In30–O242": 3.32, "Zn45–O128": 3.87, "Zn46–O92": 2.87, "Zn48–O93": 2.32, "O82–Al149": 2.68, "O97–Al187": 2.77, "Al159–O249": 2.3, "Al165–O222": 2.91}}]}}, {"charge": "+2", "formation_energy_eV": {"HSE06": 0.0, "HISS": -1.02, "r²SCAN": 1.99}, "in_HSE06": {"net_spin_moment_mu_B": 1, "atoms": [{"atom": "N271", "bonds_angstrom": {"O93": 1.309, "Ga20": 1.931, "In26": 2.169}, "bond_angles_degrees": [107.6, 121.6, 128.7], "iao_charge": -0.3}, {"atom": "O93", "bonds_angstrom": {"N271": 1.309, "In28": 2.295}, "bond_angles_degrees": [90.4], "iao_charge": -0.39, "iao_charge_in_the_clean_stack": -0.95}, {"atom": "Ga9", "bonds_angstrom": {"O128": 1.806, "O97": 1.84, "O92": 1.875, "O89": 1.877}, "bond_angles_degrees": [95.3, 96.3, 105.8, 109.6, 116.6, 129.6], "iao_charge": 1.12, "iao_charge_in_the_clean_stack": 1.07}, {"atom": "Ga17", "bonds_angstrom": {"O95": 1.819, "O64": 1.826, "O243": 1.842, "O238": 1.93}, "bond_angles_degrees": [91.5, 98.0, 107.3, 112.6, 117.3, 124.5], "iao_charge": 1.04, "iao_charge_in_the_clean_stack": 1.06}, {"atom": "O131", "bonds_angstrom": {"Ga19": 1.802, "Zn45": 1.968, "Zn48": 2.018}, "bond_angles_degrees": [90.5, 107.2, 132.1], "iao_charge": -1.09, "iao_charge_in_the_clean_stack": -0.95}, {"atom": "In22", "bonds_angstrom": {"O231": 2.05, "O77": 2.085, "O203": 2.131, "O64": 2.184, "O65": 2.295}, "iao_charge": 1.21, "iao_charge_in_the_clean_stack": 1.23}, {"atom": "In24", "bonds_angstrom": {"O195": 2.041, "O263": 2.087, "O132": 2.151, "O91": 2.177, "O110": 2.424}, "iao_charge": 1.17, "iao_charge_in_the_clean_stack": 1.16}, {"atom": "O248", "bonds_angstrom": {"Ga1": 1.825, "Zn54": 1.916, "Zn41": 1.916}, "bond_angles_degrees": [93.9, 102.0, 134.0], "iao_charge": -1.1, "iao_charge_in_the_clean_stack": -1.03}], "new_bonds_angstrom": {"Ga20–N271": 1.93, "In21–O72": 2.38, "In24–O110": 2.42, "In26–N271": 2.17, "In28–O93": 2.29, "In29–O203": 2.48, "In39–O117": 2.23, "Zn44–O104": 2.28, "Zn45–O64": 2.14, "Zn45–O242": 2.08, "Zn48–O128": 1.97, "Zn48–O131": 2.02, "Zn57–O247": 2.21, "O93–N271": 1.31, "Al170–O222": 2.14, "Al187–O249": 1.87}, "broken_bonds_angstrom": {"Ga9–O93": 4.63, "Ga17–O131": 3.28, "In22–O131": 2.84, "In24–O248": 3.39, "In25–O117": 2.58, "In26–O93": 3.07, "In29–O104": 2.79, "In30–O242": 2.97, "In39–O72": 3.08, "Zn45–O128": 4.29, "Zn46–O92": 2.76, "Zn48–O93": 3.42, "Zn60–O263": 2.78, "O97–Al187": 2.72, "Al165–O222": 2.87}, "largest_move_of_a_host_atom_angstrom": {"within 5 Å": 2.58, "beyond": 1.62}, "hirshfeld_spins": {"N271": 0.54, "O93": 0.35}, "hyperfine_couplings_MHz": [{"atom": "In26", "isotope": "In-115", "isotropic": -268.8, "principal_values": [-277.6, -268.7, -260.3]}, {"atom": "O93", "isotope": "O-17", "isotropic": -34.9, "principal_values": [-162.0, 26.3, 31.0]}, {"atom": "Ga20", "isotope": "Ga-69", "isotropic": -97.3, "principal_values": [-105.3, -98.9, -87.7]}, {"atom": "N271", "isotope": "N-14", "isotropic": 31.9, "principal_values": [-0.8, 2.2, 94.2]}], "localised_orbitals": [{"eV": 0.08, "spin": "up", "filling": 1.0, "share_on_the_near_atoms": 0.91, "largest_shares": {"N271": 0.45, "O93": 0.34}}, {"eV": 0.28, "spin": "up", "filling": 1.0, "share_on_the_near_atoms": 0.92, "largest_shares": {"O93": 0.38, "N271": 0.28}}, {"eV": 0.58, "spin": "down", "filling": 1.0, "share_on_the_near_atoms": 0.94, "largest_shares": {"O93": 0.4, "N271": 0.28, "Ga20": 0.06, "In26": 0.06}}, {"eV": 3.59, "spin": "down", "filling": 0.0, "share_on_the_near_atoms": 0.92, "largest_shares": {"O93": 0.29}}], "included_correction_for_periodic_images_eV": 0.12, "near_atoms_angstrom": {"N271": [0.36, -0.35, -0.05], "O93": [-0.86, -0.02, -0.4], "Ga20": [1.44, 0.35, 1.39], "In28": [-0.04, 1.66, -1.72], "In26": [1.68, -1.41, -1.4], "O77": [-0.53, 2.8, -0.02], "O67": [-1.38, -0.63, 2.47], "O214": [0.82, 0.16, -2.95], "O63": [2.07, 2.15, 0.84], "O87": [2.84, -0.79, 1.05], "O80": [3.05, 0.17, -1.55], "O265": [1.29, 0.62, 3.15], "Zn48": [-1.27, -3.34, 0.29], "O114": [-1.92, 1.83, -2.5], "O128": [-0.3, -3.35, -1.43], "Zn49": [3.11, 2.0, -0.79], "O121": [-3.01, -2.29, 0.15], "In22": [-1.94, 3.06, 1.5], "O247": [-0.15, -3.49, 1.9], "O231": [-3.37, 1.65, 1.93], "O203": [-0.87, 2.58, 3.28], "Zn54": [1.86, -1.08, 4.13], "Ga9": [-1.25, -3.92, -2.86], "O65": [-3.51, 3.63, -0.08], "O89": [-2.82, -2.96, -3.26], "O195": [-4.16, -0.93, 3.22], "O243": [-3.16, -3.58, 2.85], "O91": [4.79, 1.26, 2.56], "O131": [-1.75, -5.29, 0.52], "O110": [-2.47, 1.13, 5.1], "O97": [-0.21, -3.83, -4.37], "Zn45": [-1.0, -5.28, 2.34], "O248": [3.28, -0.1, 4.96], "Ga1": [2.51, 1.54, 5.21], "O64": [-2.64, 4.51, 2.97], "In24": [-4.62, 0.89, 4.01], "Ga19": [-3.44, -5.49, -0.08], "O92": [-1.95, 5.38, -3.23], "O238": [-4.73, -5.01, 1.18], "O263": [-4.73, 2.91, 4.53], "Ga17": [-3.97, -5.23, 2.94], "Zn41": [4.07, -0.13, 6.71], "O132": [-5.11, 0.73, 6.1], "O95": [5.48, -5.36, 3.88]}}, "change of HSE06's formation energy in a cell of twice the area, eV": 0.26, "higher_forms_without_the_electronic_search": {"HSE06": [{"eV_higher": 0.08, "net_spin_moment_mu_B": 1, "new_bonds_angstrom": {"Ga20–N271": 1.93, "In21–O72": 2.38, "In28–N271": 2.19, "In39–O117": 2.3, "Zn45–O242": 2.06, "Zn48–O128": 1.96, "O93–N271": 1.33, "Al170–O222": 2.12, "Al187–O249": 1.86}, "broken_bonds_angstrom": {"Ga9–O93": 3.95, "Ga17–O131": 2.97, "In25–O117": 2.53, "In30–O242": 3.02, "In39–O72": 3.06, "Zn45–O128": 3.85, "Zn46–O92": 2.76, "O97–Al187": 2.73, "Al165–O222": 2.85}}], "r²SCAN": [{"eV_higher": 0.09, "net_spin_moment_mu_B": 1, "new_bonds_angstrom": {"Ga20–N271": 1.92, "In24–O110": 2.45, "In28–N271": 2.18, "In39–O117": 2.23, "Zn44–O104": 2.3, "Zn45–O64": 2.18, "Zn45–O242": 2.09, "Zn48–O128": 1.97, "Zn48–O131": 2.06, "Zn57–O247": 2.21, "O93–N271": 1.34, "Al170–O222": 2.16, "Al187–O249": 1.87}, "broken_bonds_angstrom": {"Ga9–O93": 4.03, "Ga17–O131": 3.22, "In22–O131": 2.88, "In24–O248": 3.22, "In25–O117": 2.54, "In29–O104": 2.66, "In30–O242": 2.9, "In39–O72": 3.07, "Zn45–O128": 4.25, "Zn46–O92": 2.6, "Zn48–O93": 2.56, "Zn60–O263": 2.57, "O97–Al187": 2.69, "Al165–O222": 2.84}}, {"eV_higher": 0.13, "net_spin_moment_mu_B": 1, "new_bonds_angstrom": {"Ga20–N271": 1.96, "In26–N271": 2.21, "In28–N271": 2.51, "Zn45–O242": 2.08, "Zn48–O128": 1.97, "O82–Al176": 2.12, "O93–N271": 1.32, "Al170–O222": 2.05, "Al187–O249": 1.86}, "broken_bonds_angstrom": {"Ga9–O93": 4.34, "Ga17–O131": 3.14, "In26–O93": 3.11, "In30–O242": 3.37, "Zn45–O128": 3.71, "Zn46–O92": 2.81, "O82–Al149": 2.68, "O97–Al187": 2.75, "Al165–O222": 2.88}}, {"eV_higher": 0.39, "net_spin_moment_mu_B": 1, "new_bonds_angstrom": {"Ga1–O265": 2.2, "Ga20–O93": 1.88, "In26–N271": 2.17, "In28–N271": 2.17, "In39–O117": 2.24, "Zn44–O104": 2.26, "Zn45–O64": 2.24, "Zn45–O242": 2.05, "Zn48–O128": 1.98, "Zn48–O131": 2.02, "Zn57–O247": 2.25, "O93–N271": 1.33, "Al170–O222": 2.11, "Al187–O249": 1.88}, "broken_bonds_angstrom": {"Ga9–O93": 5.47, "Ga17–O131": 3.2, "In22–O131": 2.92, "In25–O117": 2.64, "In26–O93": 3.12, "In29–O104": 2.61, "In30–O242": 2.94, "In39–O72": 3.03, "Zn45–O128": 4.25, "Zn46–O92": 2.66, "Zn48–O93": 3.55, "Zn60–O263": 2.45, "O97–Al187": 2.71, "Al165–O222": 2.8}}, {"eV_higher": 0.43, "net_spin_moment_mu_B": 1, "new_bonds_angstrom": {"Ga20–N271": 1.94, "In26–O87": 2.44, "In28–N271": 2.21, "In33–O242": 2.48, "O82–Al176": 2.13, "O93–N271": 1.36, "Al170–O222": 2.06, "Al187–O249": 1.86}, "broken_bonds_angstrom": {"Ga9–O93": 3.92, "Ga17–O131": 2.71, "In30–O242": 2.85, "Zn46–O92": 2.47, "O82–Al149": 2.64, "O97–Al187": 2.78, "Al165–O222": 2.81}}]}}, {"charge": "+1", "formation_energy_eV": {"HSE06": 1.97, "HISS": 1.41, "r²SCAN": 3.12}, "in_HSE06": {"net_spin_moment_mu_B": 0, "atoms": [{"atom": "N271", "bonds_angstrom": {"O93": 1.44, "Ga20": 1.913, "In28": 2.162, "In26": 2.196}, "bond_angles_degrees": [97.3, 100.0, 100.8, 113.5, 117.8, 125.1], "iao_charge": -0.52}, {"atom": "Ga9", "bonds_angstrom": {"O128": 1.797, "O97": 1.85, "O92": 1.873, "O89": 1.875}, "bond_angles_degrees": [94.2, 96.6, 106.7, 109.7, 118.5, 127.4], "iao_charge": 1.12, "iao_charge_in_the_clean_stack": 1.07}, {"atom": "O93", "bonds_angstrom": {"N271": 1.44, "Zn48": 1.952}, "bond_angles_degrees": [108.3], "iao_charge": -0.69, "iao_charge_in_the_clean_stack": -0.95}, {"atom": "Ga17", "bonds_angstrom": {"O64": 1.798, "O243": 1.841, "O95": 1.848, "O238": 1.944}, "bond_angles_degrees": [91.5, 97.2, 111.7, 113.0, 116.8, 122.2], "iao_charge": 1.04, "iao_charge_in_the_clean_stack": 1.06}, {"atom": "O131", "bonds_angstrom": {"Ga19": 1.819, "Zn45": 1.851, "In22": 2.172}, "bond_angles_degrees": [102.0, 103.3, 146.7], "iao_charge": -0.98, "iao_charge_in_the_clean_stack": -0.95}, {"atom": "In26", "bonds_angstrom": {"O80": 2.087, "O69": 2.102, "O198": 2.142, "N271": 2.196, "O214": 2.425}, "iao_charge": 1.17, "iao_charge_in_the_clean_stack": 1.21}, {"atom": "In30", "bonds_angstrom": {"O78": 2.0, "O206": 2.062, "O218": 2.063, "O140": 2.086}, "bond_angles_degrees": [94.9, 96.8, 99.0, 116.4, 117.5, 130.7], "iao_charge": 1.19, "iao_charge_in_the_clean_stack": 1.18}, {"atom": "O242", "bonds_angstrom": {"Zn57": 1.991, "Zn45": 2.111, "In37": 2.203, "In36": 2.214}, "bond_angles_degrees": [82.4, 88.7, 91.3, 98.8, 130.4, 145.7], "iao_charge": -1.04, "iao_charge_in_the_clean_stack": -0.94}], "new_bonds_angstrom": {"Ga20–N271": 1.91, "In26–N271": 2.2, "In28–N271": 2.16, "Zn45–O242": 2.11, "Zn48–O128": 1.99, "O82–Al176": 2.1, "O93–N271": 1.44, "Al170–O222": 2.1, "Al187–O249": 1.88}, "broken_bonds_angstrom": {"Ga9–O93": 4.3, "Ga17–O131": 3.01, "In26–O93": 3.14, "In30–O242": 3.33, "Zn45–O128": 3.67, "Zn46–O92": 2.72, "O82–Al149": 2.68, "O97–Al187": 2.68, "Al165–O222": 2.79}, "largest_move_of_a_host_atom_angstrom": {"within 5 Å": 2.33, "beyond": 1.03}, "localised_orbitals": [{"eV": 0.74, "spin": "both", "filling": 1.0, "share_on_the_near_atoms": 0.91, "largest_shares": {"O93": 0.41, "N271": 0.26}}, {"eV": 0.94, "spin": "both", "filling": 1.0, "share_on_the_near_atoms": 0.92, "largest_shares": {"O93": 0.38, "N271": 0.3}}], "included_correction_for_periodic_images_eV": -0.01, "near_atoms_angstrom": {"N271": [0.23, -0.12, -0.22], "O93": [-1.15, -0.54, -0.2], "Ga20": [1.26, 0.35, 1.32], "In28": [0.0, 1.5, -1.64], "In26": [1.67, -1.38, -1.31], "Zn48": [-1.2, -2.46, 0.14], "O77": [-0.7, 2.88, -0.18], "O87": [2.67, -0.85, 1.03], "O63": [1.95, 2.15, 0.77], "O67": [-1.59, -0.65, 2.62], "O214": [0.86, 0.12, -3.03], "O265": [1.23, 0.6, 3.11], "O80": [3.03, 0.18, -1.56], "O247": [-0.2, -3.13, 1.66], "O114": [-1.88, 1.76, -2.48], "O128": [-0.38, -3.37, -1.42], "Zn49": [3.05, 2.03, -0.84], "O121": [-3.2, -2.24, 0.15], "O198": [2.4, -3.16, -0.38], "In22": [-2.07, 3.24, 1.44], "O69": [2.51, -2.37, -2.96], "Ga9": [-1.3, -3.91, -2.87], "O89": [-2.88, -2.99, -3.31], "Zn45": [-0.66, -4.96, 1.87], "In37": [0.4, 3.88, 3.81], "O243": [-3.24, -3.5, 2.91], "O131": [-1.94, 5.3, 0.75], "Zn57": [1.7, -4.57, 3.14], "O97": [-0.21, -3.85, -4.36], "O64": [-2.87, 4.34, 3.17], "O242": [-0.09, -4.98, 3.9], "Ga19": [-3.54, -5.48, -0.08], "O92": [-1.95, 5.37, -3.23], "O238": [-4.77, -4.98, 1.23], "Ga17": [-3.92, -5.21, 2.97], "O140": [2.89, -4.96, 4.69], "In36": [-1.34, -5.0, 5.73], "O206": [0.03, -3.86, 6.89], "In30": [1.94, -4.53, 6.5], "O218": [1.6, 4.49, 6.99], "O95": [-5.47, -5.29, 3.97], "O78": [3.45, -3.63, 7.45]}}, "change of HSE06's formation energy in a cell of twice the area, eV": -0.03, "higher_forms_without_the_electronic_search": {"HSE06": [{"eV_higher": 0.18, "net_spin_moment_mu_B": 0, "new_bonds_angstrom": {"Ga20–N271": 1.9, "In24–O110": 2.37, "In24–O231": 2.44, "In26–N271": 2.16, "In28–N271": 2.16, "In29–O203": 2.4, "In34–O93": 2.13, "In39–O117": 2.28, "Zn44–O104": 2.28, "Zn45–O64": 2.13, "Zn45–O242": 2.09, "Zn48–O128": 1.97, "Zn48–O131": 2.04, "Zn57–O247": 2.18, "Zn58–O195": 2.11, "O93–N271": 1.46, "Al170–O222": 2.2, "Al187–O249": 1.89}, "broken_bonds_angstrom": {"Ga9–O93": 4.4, "Ga17–O131": 3.26, "In22–O131": 2.75, "In24–O248": 3.61, "In26–O93": 3.1, "In29–O104": 2.83, "In30–O242": 2.94, "In34–O195": 2.91, "In39–O72": 3.04, "Zn41–O90": 2.65, "Zn45–O128": 4.27, "Zn46–O92": 2.48, "Zn48–O93": 3.19, "Zn50–O243": 2.69, "Zn58–O238": 2.58, "Zn60–O263": 2.88, "O97–Al187": 2.65, "Al165–O222": 2.75}}], "r²SCAN": [{"eV_higher": 0.1, "net_spin_moment_mu_B": 0, "new_bonds_angstrom": {"Ga20–N271": 1.9, "In24–O110": 2.37, "In24–O231": 2.46, "In26–N271": 2.16, "In28–N271": 2.18, "In29–O203": 2.44, "In34–O93": 2.14, "In39–O117": 2.26, "Zn44–O104": 2.25, "Zn45–O64": 2.14, "Zn45–O242": 2.1, "Zn48–O128": 1.98, "Zn48–O131": 2.04, "Zn57–O247": 2.19, "Zn58–O195": 2.12, "O93–N271": 1.48, "Al170–O222": 2.2, "Al187–O249": 1.89}, "broken_bonds_angstrom": {"Ga9–O93": 4.44, "Ga17–O131": 3.26, "In22–O131": 2.75, "In24–O248": 3.51, "In26–O93": 3.13, "In29–O104": 2.81, "In30–O242": 2.89, "In34–O195": 2.84, "In39–O72": 3.06, "Zn41–O90": 2.39, "Zn45–O128": 4.28, "Zn48–O93": 3.25, "Zn50–O243": 2.66, "Zn58–O238": 2.52, "Zn60–O263": 2.77, "O97–Al187": 2.67, "Al165–O222": 2.75}}, {"eV_higher": 0.23, "net_spin_moment_mu_B": 0, "new_bonds_angstrom": {"Ga20–N271": 1.88, "In26–O87": 2.46, "In28–N271": 2.11, "Zn45–O242": 2.15, "Zn48–O128": 1.99, "O82–Al176": 2.13, "O93–N271": 1.48, "Al170–O222": 2.11, "Al187–O249": 1.87}, "broken_bonds_angstrom": {"Ga9–O93": 3.87, "Ga17–O131": 2.82, "In30–O242": 3.27, "Zn45–O128": 3.43, "Zn46–O92": 2.43, "O82–Al149": 2.66, "O97–Al187": 2.73, "Al165–O222": 2.8}}, {"eV_higher": 0.28, "net_spin_moment_mu_B": 0, "new_bonds_angstrom": {"Ga20–N271": 1.89, "In26–O87": 2.48, "In28–N271": 2.1, "Zn46–O77": 2.3, "O93–N271": 1.5, "Al187–O249": 1.9}, "broken_bonds_angstrom": {"Ga9–O93": 3.71, "O89–Al143": 2.62, "O97–Al187": 2.7}}, {"eV_higher": 0.35, "net_spin_moment_mu_B": 0, "new_bonds_angstrom": {"Ga20–N271": 1.91, "In26–N271": 2.18, "In28–O93": 2.09, "Zn45–O242": 2.16, "Zn48–O128": 2.03, "Zn48–N271": 2.0, "O82–Al176": 2.13, "O93–N271": 1.46, "Al170–O222": 2.14, "Al187–O249": 1.88}, "broken_bonds_angstrom": {"Ga9–O93": 4.69, "Ga17–O131": 2.94, "In26–O93": 3.13, "In30–O242": 3.26, "Zn45–O128": 3.6, "Zn46–O92": 2.53, "Zn48–O93": 2.61, "O82–Al149": 2.65, "O97–Al187": 2.72, "Al165–O222": 2.8}}]}}, {"charge": "0", "formation_energy_eV": {"HSE06": 4.65, "HISS": 4.75, "r²SCAN": 4.58}, "in_HSE06": {"net_spin_moment_mu_B": 1, "atoms": [{"atom": "N271", "bonds_angstrom": {"Ga20": 1.903, "Zn48": 2.051, "In28": 2.167}, "bond_angles_degrees": [114.2, 114.5, 131.0], "iao_charge": -0.79}], "new_bonds_angstrom": {"Ga20–N271": 1.9, "In28–N271": 2.17, "Zn48–N271": 2.05}, "largest_move_of_a_host_atom_angstrom": {"within 5 Å": 0.15, "beyond": 0.07}, "hirshfeld_spins": {"N271": 0.78}, "hyperfine_couplings_MHz": [{"atom": "Ga20", "isotope": "Ga-69", "isotropic": -149.8, "principal_values": [-154.5, -150.8, -144.3]}, {"atom": "In26", "isotope": "In-115", "isotropic": -148.4, "principal_values": [-154.2, -152.1, -138.7]}, {"atom": "N271", "isotope": "N-14", "isotropic": 28.5, "principal_values": [-10.8, -9.8, 106.0]}, {"atom": "Zn48", "isotope": "Zn-67", "isotropic": -24.1, "principal_values": [-26.0, -24.1, -22.1]}], "localised_orbitals": [{"eV": 2.49, "spin": "down", "filling": 0.0, "share_on_the_near_atoms": 0.93, "largest_shares": {"N271": 0.65}}], "included_correction_for_periodic_images_eV": 0.0, "near_atoms_angstrom": {"N271": [0.0, 0.0, 0.0], "Ga20": [1.27, 0.39, 1.36], "Zn48": [-0.97, -1.79, 0.23], "In28": [-0.05, 1.45, -1.61], "In26": [1.59, -1.54, -1.64], "O93": [-0.37, -2.28, -1.63], "O87": [2.58, -0.88, 1.04], "O67": [-1.59, -0.67, 2.48], "O63": [1.96, 2.13, 0.85], "O77": [-0.67, 3.0, -0.19], "O214": [0.85, 0.03, -3.11], "O80": [2.93, 0.07, -1.55], "O265": [1.22, 0.54, 3.16], "O247": [-0.17, -3.05, 1.59], "O114": [-1.85, 1.87, -2.48], "O121": [-3.03, -2.04, 0.19], "Zn49": [2.99, 2.01, -0.82]}}, "change of HSE06's formation energy in a cell of twice the area, eV": 0.0, "higher_forms_without_the_electronic_search": {"r²SCAN": [{"net_spin_moment_mu_B": 1, "new_bonds_angstrom": {"Ga5–O93": 1.97, "Ga20–N271": 1.9, "In26–N271": 2.18, "In28–N271": 2.16, "Zn48–N271": 2.01}, "broken_bonds_angstrom": {"Ga5–O89": 2.35, "In26–O93": 3.35}}]}}, {"charge": "−1", "formation_energy_eV": {"HSE06": 5.95, "HISS": 6.63, "r²SCAN": 5.13}, "in_HSE06": {"net_spin_moment_mu_B": 0, "atoms": [{"atom": "N271", "bonds_angstrom": {"Ga20": 1.888, "Zn48": 1.947, "In28": 2.139, "In26": 2.24}, "bond_angles_degrees": [96.9, 104.0, 104.4, 105.8, 107.3, 134.8], "iao_charge": -1.11}, {"atom": "Zn48", "bonds_angstrom": {"N271": 1.947, "O247": 2.025, "O121": 2.091, "O67": 2.131}, "bond_angles_degrees": [86.1, 88.5, 106.1, 108.7, 117.0, 132.5], "iao_charge": 1.48, "iao_charge_in_the_clean_stack": 1.52}, {"atom": "O93", "bonds_angstrom": {"Ga9": 1.849, "Al170": 1.896, "In26": 2.11}, "bond_angles_degrees": [99.3, 102.4, 154.1], "iao_charge": -0.88, "iao_charge_in_the_clean_stack": -0.95}, {"atom": "Al165", "bonds_angstrom": {"O212": 1.757, "O244": 1.805, "O97": 1.808, "O251": 1.862}, "bond_angles_degrees": [83.2, 100.3, 108.6, 110.1, 120.2, 129.3], "iao_charge": 1.37, "iao_charge_in_the_clean_stack": 1.35}, {"atom": "O222", "bonds_angstrom": {"Al177": 1.721, "Al162": 1.762, "Al170": 2.256}, "bond_angles_degrees": [92.6, 126.4, 128.8], "iao_charge": -0.91, "iao_charge_in_the_clean_stack": -0.91}], "new_bonds_angstrom": {"Ga20–N271": 1.89, "In26–N271": 2.24, "In28–N271": 2.14, "Zn48–N271": 1.95, "O93–Al170": 1.9, "Al170–O222": 2.26}, "broken_bonds_angstrom": {"Zn48–O93": 3.54, "Al165–O222": 2.59}, "largest_move_of_a_host_atom_angstrom": {"within 5 Å": 1.27, "beyond": 0.36}, "included_correction_for_periodic_images_eV": 0.09, "near_atoms_angstrom": {"N271": [0.22, -0.22, -0.21], "Ga20": [1.29, 0.36, 1.22], "Zn48": [-0.99, -1.52, 0.58], "In28": [-0.02, 1.43, -1.55], "In26": [1.62, -1.4, -1.5], "O67": [-1.62, -0.69, 2.44], "O63": [1.94, 2.18, 0.8], "O87": [2.7, -0.83, 1.1], "O77": [-0.67, 3.04, -0.19], "O214": [0.9, 0.16, -3.07], "O265": [1.17, 0.52, 3.04], "O80": [3.04, 0.21, -1.53], "O247": [-0.16, -3.0, 1.69], "O114": [-1.83, 1.86, -2.45], "O121": [-2.99, -2.02, 0.2], "O93": [0.3, -2.71, -2.5], "Zn49": [3.04, 2.1, -0.84], "Al177": [-0.07, -0.12, -4.51], "Ga9": [-1.1, -3.92, -2.58], "Al170": [1.45, -3.31, -3.88], "O222": [0.55, -1.62, -5.07], "O97": [-0.21, -4.22, -4.42], "Al162": [1.67, -1.86, -6.41], "O244": [-2.27, -2.82, -6.03], "Al165": [-0.67, -3.67, -6.08], "O212": [0.32, -2.92, -7.32], "O251": [-1.24, -5.44, -6.27]}}, "change of HSE06's formation energy in a cell of twice the area, eV": 0.01, "higher_forms_without_the_electronic_search": {"HSE06": [{"eV_higher": 0.11, "net_spin_moment_mu_B": 0, "new_bonds_angstrom": {"Ga20–N271": 1.86, "In26–N271": 2.23, "In28–N271": 2.1, "Zn48–N271": 2.0}}], "r²SCAN": [{"eV_higher": 0.07, "net_spin_moment_mu_B": 0, "new_bonds_angstrom": {"Ga20–N271": 1.86, "In26–N271": 2.25, "In28–N271": 2.11, "Zn48–N271": 1.99}}, {"eV_higher": 0.13, "net_spin_moment_mu_B": 0, "new_bonds_angstrom": {"Ga5–O93": 1.92, "Ga9–O96": 2.27, "Ga20–N271": 1.89, "In26–N271": 2.19, "In28–N271": 2.14, "Zn48–N271": 2.0}, "broken_bonds_angstrom": {"Ga5–O89": 2.53, "In26–O93": 3.4}}]}}], "agreement_of_the_functionals": {"formation_energies_of_one_sign": "3 of 7"}, "run_times": ["r²SCAN relaxation in our DFT code, 44 runs (270 atoms): 71 to 1,184 s each on 16 vCPUs (AMD EPYC, AMD EPYC 9R45, Intel Xeon, Intel Xeon 6975P-C, Intel Xeon Platinum 8488C).", "search of the defect's forms with the learned potential PET-MAD, 2 runs (270 atoms): 141 to 244 s each on 16 vCPUs (Intel Xeon).", "r²SCAN single point with a search for lower states in our DFT code, 9 runs (270 atoms): 135 to 711 s each on 16 vCPUs (AMD EPYC, Intel Xeon).", "r²SCAN rough single points on the proposed forms in our DFT code, 3 runs (270 atoms): 214 to 318 s each on 16 vCPUs (Intel Xeon).", "relaxations with a learned potential, and not DFT, 11 runs (270 atoms): 6 to 19 s each on one shared H100.", "HSE06 relaxation in our DFT code (270 atoms): 19 s on one H200.", "HSE06 single point with a search for lower states in our DFT code (270 atoms): 35 s on one H200.", "HSE06 relaxation in our DFT code, 5 runs (270 atoms): 341 to 730 s each on 16 vCPUs (AMD EPYC, Intel Xeon, Intel Xeon 6975P-C).", "HSE06 relaxation in our DFT code, 5 runs (270 atoms): 532 to 976 s each on 32 vCPUs (AMD EPYC, Intel Xeon).", "HSE06 single point with a search for lower states in our DFT code, 11 runs (270 atoms): 38 to 324 s each on one H100.", "HSE06 single point with a search for lower states in our DFT code, 5 runs (270 atoms): 700 to 2,594 s each on 32 vCPUs (AMD EPYC, Intel Xeon).", "r²SCAN relaxation in our DFT code, 2 runs (270 atoms): 23 s each on one H100.", "r²SCAN single point with a search for lower states in our DFT code, 3 runs (270 atoms): 15 to 29 s each on one H100.", "HSE06 relaxation in our DFT code, 9 runs (270 to 540 atoms): 19 to 119 s each on one H100.", "HISS single point with a search for lower states in our DFT code, 5 runs (270 atoms): 52 to 63 s each on one H100.", "HISS single point with a search for lower states in our DFT code, 3 runs (270 atoms): 932 to 1,599 s each on 32 vCPUs (AMD EPYC 9755, Intel Xeon).", "TASK single point with a search for lower states in our DFT code, 4 runs (270 atoms): 13 to 18 s each on one H100.", "TASK single point with a search for lower states in our DFT code, 4 runs (270 atoms): 129 to 609 s each on 16 vCPUs (AMD EPYC, Intel Xeon).", "HSE06 relaxation in our DFT code (540 atoms): 555 s on 60 vCPUs (Intel Xeon)."]}